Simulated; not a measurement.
{"formula": "Cr3Fe", "space_group": "Cmmm", "property": "optical response and colour of a metal", "method": {"name": "r²SCAN", "program": "dft", "known_error": "In our tests on 21 metals, its reflectance near 633 nm missed the measured one by 4 percentage points in the median, but by 19 to 28 in copper, TiN and AuAl₂, and in an earlier test by 38 in VN."}, "notes": ["The spectrum is that of independent particles, without local fields or spin–orbit coupling. The free electrons' damping isn't calculated, but taken as 0.1 eV. The transitions between bands are smeared by 0.1 eV, and their lifetimes, which would smooth peaks and dips, are left out.", "A reflectance is a flat surface's at normal incidence, and the colour is that of its mirror reflection in daylight. They and ε are means over polarisations. The film is free-standing and has that mean ε, and the sunlight is AM1.5G. The sphere is far smaller than the wavelength, and a value for a range is a mean over photon energy. The dip is the lowest clear local minimum from 390 to 750 nm, and its place is only rough.", "These are the figures of the magnetic order that is given, and can change much with that order. The plasma energy and colour can be far off if the moments are false.", "The lowest plasmon is taken as the first energy at which ε₁ rises through zero with an ε₂ under 2, or under 5 if that zero is sharp. The strongest peak of energy loss can lie far higher. Over 8 eV ε₁ often grazes zero, so the plasmon can be many eV wide, and another zero could have counted. Its energy hasn't been tested against measurement.", "The remaining notes are on the crystal's structure and ground state.", "r²SCAN puts the magnetic metals Cr, Fe and Co too low in energy beside many of their compounds, so one that has been made can seem unstable, most of all where that element is among its competing phases.", "r²SCAN can give a metal moments that are too large, or that the real one lacks, and can choose the wrong order.", "r²SCAN's large moments on Cr made several metals' volumes over 5% too large in our tests."], "structure": {"cell": {"a": 2.929, "b": 4.229, "c": 8.348}, "sites": [["Cr", "2a", 0, 0, 0], ["Cr", "4l", 0, 0.5, 0.2523], ["Fe", "2d", 0, 0, 0.5]], "relaxed_in": "r²SCAN", "starting_structure": "a calculated one from the Alexandria database"}, "values": {"unscreened_plasma_energy_of_free_electrons_eV": 2.07, "least_unscreened_plasma_energy_over_polarisations_eV": 1.74, "polarisation_of_plasmon_and_onset": "along b", "lowest_plasmon_eV": 15.77, "interband_onset_eV": null, "reflectance_percent": {"450 nm": 50, "550 nm": 51, "633 nm": 51, "650 nm": 51}, "permittivity_at_633_nm": {"ε1": 14, "ε2": 23}, "dip_in_reflectance": {"wavelength_nm": 460, "reflectance_percent": 50}, "interband_ε2": {"0.5 eV": 32, "0.75 eV": 41, "1 eV": 36, "1.25 eV": 30, "1.5 eV": 23, "2 eV": 24, "3 eV": 24, "5 eV": 12}, "colour_CIELAB": {"L*": 77, "a*": 1, "b*": 1, "C*": 1}, "sunlight_absorbed_by_an_opaque_piece_percent": 46, "daylight_through_a_10_nm_film_percent": 18, "width_of_hyperbolic_range_eV": 0.0, "absorption_of_a_small_sphere_in_water_um2_per_um3": {"400 to 700 nm": 8.7, "700 to 1350 nm": 3.9}, "mean_interband_ε2_from_800_to_2500_nm": 33}, "ground_state": {"method": "r²SCAN", "program": "dft", "energy_above_hull_meV_per_atom": 175, "magnetic_order": "antiferromagnetic"}, "notes_on_the_results": {"notes": ["The free electrons' plasma energy is 2.07 eV (2.1 along a, 2.3 along b and 1.7 along c). The plasmon is given for light polarised along b, where the crystal conducts best. That polarisation's ε₁ first rises through zero at 0.28 eV, but with an ε₂ of 41 that is too damped to count as a plasmon. The lowest zero that is sharp, or has little loss, is the plasmon at 15.77 eV.", "Up to 8 eV, the mean ε₂ of the transitions between bands has a local peak of 42 at 0.7 eV. For light polarised along b, the ε₂ of the transitions between bands is already over 1 at 0.3 eV, the lowest energy that is looked at, so no onset is given. A clear window, in which it stays under 1 just above the plasmon, is looked for only where the plasmon lies under 5 eV.", "At 633 nm, depending on the polarisation, it reflects 52% along a, 49% along b and 53% along c, a contrast of 4 points.", "The absorption of a small sphere of it in water has no strong, clear peak between 0.5 and 5 eV, but rises to 39 μm² per μm³ by 5 eV. The sphere's plasmon needs ε₁ near −3.5 and a small ε₂.", "From 3.35 eV to 3.65 eV, ε₁ is negative for one polarisation and positive for another. But to count as hyperbolic it has to be larger in size than ε₂ in both, and no such range is 0.05 eV wide. Within that stretch it comes nearest at 3.52 eV, where ε is −1.2 + 21i along a, 3.6 + 27i along b and 0.62 + 23i along c."]}, "run_times": {"this_property": ["r²SCAN single point with independent-particle optics (8 atoms, 840 k-points, 420-point k-mesh for the optics, 134 bands, k·p interpolation between the k-points, spin-polarised): 74 s on 16 vCPUs (AMD EPYC)."]}}